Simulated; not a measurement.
{"formula": "Sc2MgIr2", "space_group": "Immm", "property": "orbital make-up of the electronic states", "method": {"name": "r²SCAN, with Löwdin's projections of the states", "program": "our DFT code", "known_error": "In our tests on 61 crystals, our DFT code and VASP agreed within 0.05 eV on a centre and 1 point on a share nine times in ten, but another choice of orbitals often changes a share by 10 to 60% of itself, and typically moves a centre by 0.1 eV, or by 0.3 for an early metal's d and 0.7 for a metal's p."}, "notes": ["Our DFT code projects the states on free atoms' orbitals, made orthogonal by Löwdin's method, and our own script averages over energy, so counts and shares are approximate.", "A shell's centre is the mean energy of the middle 80% of its filled states, over all its element's atoms, and its marks are the means around their 10% and 90% points. Its count includes its share of the bonds, so a formally empty shell has one too.", "Energies are from the Fermi level, and states are counted down to −12 eV, or −17 for Sc 3d. A shell may have gaps between its marks, so its centre is a mean and needn't be a level. Weight in a distant band can pull a mark far out, and the centre too.", "Densities of states are of both spins, and are converged to about 5%, except beside narrow peaks and in dips. Those at the Fermi level are averaged over about 0.1 eV, so beside a steep edge they take in its tail.", "The rest of the states lies in shells that aren't named, such as most elements' outer s, or in no orbital, as between the atoms. Most metals' empty p shells aren't projected on, so their neighbours' counts and shares take in part of that weight.", "The d shell of Sc is wide enough to take in part of the neighbours' states, so its weight in the filled states and at the Fermi level can be too high.", "These states are calculated without spin–orbit coupling, which would split Ir 5d."], "values": {"filled_shells": {"Sc 3d": {"electrons_per_atom": 1.8, "centre_eV": -2.42, "lower_mark_eV": -4.2, "upper_mark_eV": -0.4}, "Ir 5d": {"electrons_per_atom": 8.3, "centre_eV": -2.71, "lower_mark_eV": -4.1, "upper_mark_eV": -1.2}}, "states_at_the_fermi_level_per_eV_per_atom": 0.51, "mean_states_per_eV_per_atom_in_ranges_from_the_fermi_level": {"−1.5 to 0 eV": 0.56, "−0.3 to 0 eV": 0.53, "0 to 0.3 eV": 0.48, "0 to 1.5 eV": 0.64}, "shares_at_the_fermi_level_percent": {"Sc 3d": 42, "Ir 5d": 26, "the rest": 32}, "states_at_the_fermi_level_per_eV_per_atom_of_its_element": {"Sc 3d": 0.54, "Ir 5d": 0.33}}, "structure": {"cell": {"a": 4.215, "b": 5.731, "c": 7.552}, "sites": [["Sc", "4i", 0, 0, 0.2957], ["Mg", "2b", 0, 0.5, 0.5], ["Ir", "4g", 0, 0.2745, 0]], "relaxed_in": "r²SCAN", "starting_structure": "a calculated one from the Alexandria database"}, "ground_state": {"method": "r²SCAN", "program": "our DFT code", "energy_above_hull_meV_per_atom": 92, "magnetic_order": "none"}, "notes_on_the_results": {"notes": ["Within 1.5 eV of the Fermi level the density of states, per eV and atom and averaged over about 0.1 eV, is highest (0.87) at +0.60 eV. Within 1.5 eV of the Fermi level it is lowest (0.42) at −0.55 eV."]}, "run_times": {"this_property": ["Our DFT code, r²SCAN single point with density of states (5 atoms, 11×11×11 k-mesh, 19×19×19 k-mesh for the density of states): 18 s on 16 vCPUs (AMD EPYC)."]}}